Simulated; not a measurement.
{"formula": "CdCo4O8", "space_group": "C2/m", "property": "electric field gradients and quadrupole couplings", "method": {"name": "r²SCAN+U (U = 2.3 eV on Co)", "program": "dft", "known_error": "In our tests on 74 crystals, none a known magnet or with a U, 83 quadrupole couplings lay typically 10% from the measured ones, but small ones can be far off, and in four salts with nearly degenerate d orbitals Fe's Mössbauer splittings were mostly 1.6 to 3 times too large."}, "notes": ["The gradients are for atoms at rest. Vzz is the tensor's principal value of largest size. A coupling is the size of eQVzz/h, for the isotope's tabulated quadrupole moment Q (Stone, IAEA, INDC(NDS)-0833, 2021). A site's number counts its element's sites in the structure's order.", "The gradients are those of the magnetic state, whose order, uneven filling of the orbitals or slight distortion can give a site a gradient or an asymmetry that the structure's symmetry forbids. Where it makes a site's atoms differ, the largest is given. An NQR line leaves out the hyperfine field of that order, which would split it.", "The remaining notes are on the crystal's structure and ground state.", "In our tests on oxides, the gap in r²SCAN with a U missed measured ones by 0.5 eV on average, and was about as often too wide as too narrow.", "r²SCAN+U can choose the wrong magnetic order, or give one to a crystal that really has none.", "With a U, an order of the d orbitals can distort a crystal far more than it really does."], "caution": "Some of these results are doubtful; see the notes after them.", "structure": {"cell": {"a": 9.708, "b": 5.611, "c": 6.225, "beta": 120.16}, "sites": [["Cd", "2a", 0, 0, 0], ["Co", "2c", 0, 0, 0.5], ["Co", "2d", 0, 0.5, 0.5], ["Co", "4f", 0.25, 0.25, 0.5], ["O", "4i", 0.2259, 0, 0.6739], ["O", "4i", 0.2718, 0, 0.3164], ["O", "8j", 0.028, 0.2473, 0.3177]], "relaxed_in": "r²SCAN+U (U = 2.3 eV on Co)", "starting_structure": "a calculated one from the Alexandria database"}, "values": {"sites": {"Cd": {"Vzz_1e21_V_per_m2": -8.27, "asymmetry": 0.52}, "Co1": {"Vzz_1e21_V_per_m2": -1.49, "asymmetry": 0.34, "Vzz_axis": "at 58° to its shortest bond (to O)", "isotope": "59Co", "quadrupole_coupling_size_MHz": 15.1, "highest_NQR_line_MHz": 3.2}, "Co2": {"Vzz_1e21_V_per_m2": -0.55, "asymmetry": 0.93, "Vzz_axis": "at 46° to its shortest bond (to O)", "isotope": "59Co", "quadrupole_coupling_size_MHz": 5.55, "highest_NQR_line_MHz": 1.08}, "Co3": {"Vzz_1e21_V_per_m2": -13.1, "asymmetry": 0.96, "Vzz_axis": "at 74° to its shortest bond (to O)", "isotope": "59Co", "quadrupole_coupling_size_MHz": 133, "highest_NQR_line_MHz": 25.7}, "O1": {"Vzz_1e21_V_per_m2": -3.22, "asymmetry": 0.81, "isotope": "17O", "quadrupole_coupling_size_MHz": 1.99, "highest_NQR_line_MHz": 0.544}, "O2": {"Vzz_1e21_V_per_m2": 1.81, "asymmetry": 0.63, "isotope": "17O", "quadrupole_coupling_size_MHz": 1.12, "highest_NQR_line_MHz": 0.315}, "O3": {"Vzz_1e21_V_per_m2": -2.91, "asymmetry": 0.76, "isotope": "17O", "quadrupole_coupling_size_MHz": 1.8, "highest_NQR_line_MHz": 0.495}}}, "ground_state": {"method": "r²SCAN+U", "program": "dft", "energy_above_hull_meV_per_atom": 63, "magnetic_order": "antiferromagnetic"}, "notes_on_the_results": {"notes": ["By Löwdin's projections, Co1's d orbitals hold 7.29 electrons, and dxy + dx²−y² − (dxz + dyz)/2 − dz² is −0.13, with z along the axis of Vzz; Co2's d orbitals hold 7.23 electrons, and dxy + dx²−y² − (dxz + dyz)/2 − dz² is +0.02, with z along the axis of Vzz; Co3's d orbitals hold 7.08 electrons, and dxy + dx²−y² − (dxz + dyz)/2 − dz² is −0.43, with z along the axis of Vzz. These counts move charge from anions to cations, so they compare only between sites with like neighbours, and to about 0.03 electron. A positive imbalance makes Vzz more positive, but uneven p orbitals, which aren't counted, often outweigh it.", "Where the asymmetry is near 1, Vzz's sign and axis say little.", "The remaining notes are on the crystal's structure and ground state.", "The crystal's relaxation began in space group R-3m with 13 atoms in the primitive cell, and didn't keep that symmetry.", "The electrons with a U may settle in several states, and this is the lowest that a search found in this cell."]}, "run_times": {"this_property": ["r²SCAN+U single point with electric field gradients (13 atoms, 288 k-points, spin-polarised): 1.7 min on 16 vCPUs (Intel Xeon).", "r²SCAN+U single point (13 atoms, 288 k-points, spin-polarised): 97 s on 16 vCPUs (Intel Xeon).", "Together these used 53 vCPU-minutes."]}}